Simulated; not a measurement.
{"formula": "BaAg2SiTeSe3", "space_group": "P1", "property": "piezoelectric response", "method": {"name": "r²SCAN+rVV10, from the Berry phases and stresses of strained cells, the Born charges and the vibrations at Γ, at 0 K, with the response to a field in r²SCAN", "program": "dft", "known_error": "In our tests of r²SCAN on three crystals like wurtzite, d₃₃ was 2 to 20% from the measured one, and a soft crystal's coefficients, or those whose electrons' and atoms' parts largely cancel, can be much further off."}, "notes": ["The coefficients are the independent ones of one domain, in Voigt's notation, with x along a and y in the plane of a and b. e is for a held strain, and d for a free crystal. Both change sign in the inverted crystal.", "The values leave out spin–orbit coupling.", "The remaining notes are on the crystal's structure and ground state.", "r²SCAN+rVV10 puts Cu's and Ag's filled d levels too high, so such a compound's gap is typically 0.6 to 1.1 eV too narrow, and can close."], "values": {"largest_longitudinal_e_C_per_m2": 0.31, "largest_longitudinal_d_pC_per_N": 8.6, "largest_shear_d_pC_per_N": 16.9, "size_of_hydrostatic_d_pC_per_N": 5.3, "largest_longitudinal_g_mV_m_per_N": 68.4, "largest_thickness_coupling_k2_percent": 1.5, "largest_shear_thickness_coupling_k2_percent": 2.5, "largest_clamped_film_e31f_C_per_m2": 0.37, "largest_harvesting_figure_GPa": 1.2, "e_C_per_m2": {"e11": 0.25, "e12": 0.03, "e13": 0.17, "e14": -0.01, "e15": 0.02, "e16": -0.03, "e21": 0.0, "e22": 0.27, "e23": 0.07, "e24": -0.06, "e25": 0.0, "e26": -0.15, "e31": -0.18, "e32": 0.0, "e33": -0.01, "e34": 0.0, "e35": -0.03, "e36": -0.15}, "d_pC_per_N": {"d11": 6.1, "d12": -4.0, "d13": 2.0, "d14": 0.3, "d15": -1.6, "d16": -1.2, "d21": -4.6, "d22": 6.7, "d23": -0.3, "d24": -1.8, "d25": -2.3, "d26": -8.3, "d31": -5.7, "d32": 1.5, "d33": 1.5, "d34": 0.7, "d35": -4.3, "d36": -11.1}}, "structure": {"cell": {"a": 6.486, "b": 6.527, "c": 6.603, "alpha": 112.45, "beta": 113.89, "gamma": 100.4}, "sites": [["Ag", "1a", 0, 0, 0], ["Ag", "1a", 0.3846, 0.3573, 0.0105], ["Ba", "1a", 0.1792, 0.6834, 0.4757], ["Si", "1a", 0.7183, 0.2119, 0.5235], ["Te", "1a", 0.3687, 0.8452, 0.1122], ["Se", "1a", 0.0603, 0.1792, 0.5204], ["Se", "1a", 0.6696, 0.544, 0.5099], ["Se", "1a", 0.7223, 0.2203, 0.874]], "relaxed_in": "r²SCAN+rVV10", "starting_structure": "a calculated one from the Open Quantum Materials Database"}, "ground_state": {"method": "r²SCAN+rVV10", "program": "dft", "energy_above_hull_meV_per_atom": 42, "magnetic_order": "none"}, "notes_on_the_results": {"notes": ["Elastic constants, with the atoms free and no field: C₁₁ = 53.6, C₁₂ = 30.7, C₁₃ = 25.1, C₂₂ = 55.0, C₂₃ = 31.0, C₃₃ = 76.1, C₄₄ = 16.8, C₅₅ = 14.7 and C₆₆ = 17.8 GPa, among others.", "The longitudinal e is largest in size along (x, y, z) = (−0.20, 0.98, −0.07), at +0.31 C/m². Of that, −0.29 comes from the electrons with the atoms held, and +0.60 from the atoms' shifts.", "A plate's most nearly longitudinal thickness vibration has a coupling k² of up to 1.5%, with the plate's normal along (x, y, z) = (−0.95, −0.08, 0.31). Along it, the static permittivity with the cell held is 12.1, and the stiffness against stretching is 45 GPa. A shear thickness vibration's k² is up to 2.5%, with the normal along (x, y, z) = (−0.81, 0.57, 0.17). Its motion is along (x, y, z) = (0.65, 0.76, −0.06), with an e of 0.20 C/m² in size and a stiffness at zero field of 12.1 GPa. The static permittivity along that normal is 13.8.", "In a film that its substrate holds in the plane, the transverse coefficient e₃₁,f, which is the charge on its faces for a stretch in the plane, is up to 0.37 C/m² in size, with the film's normal along (x, y, z) = (0.55, 0.64, 0.53). With that normal, e₃₁,f is +0.37 C/m² for a stretch along (x, y, z) = (−0.62, 0.74, −0.25), against +0.11 for one across that. Of the +0.37, −0.26 comes from the electrons with the atoms held, and +0.63 from the atoms' shifts. The harvesting figure e₃₁,f²/ε is up to 1.2 GPa, with the normal along (x, y, z) = (0.61, 0.66, 0.43), where the film's relative permittivity is 12.4.", "In size, the largest longitudinal d is 8.6 pC/N, along (x, y, z) = (−0.29, 0.95, 0.12). The largest voltage coefficient g of a plate with electrodes on its faces, which is d over the free crystal's permittivity, both along its normal, is 68.4 mV m/N, along (x, y, z) = (−0.26, 0.97, 0.00). The largest shear coefficient of any cut is 16.9 pC/N in size, with the field along (x, y, z) = (−0.30, 0.42, 0.86), and the shear in the plane normal to the field. The hydrostatic coefficient, which is the polarisation that an equal pressure on all sides gives, is 5.3 pC/N in size."]}, "run_times": {"this_property": ["r²SCAN+rVV10 finite-difference Γ-point phonons with their ground state (8 atoms, 180 k-points): 4.5 min on 16 vCPUs (AMD EPYC).", "r²SCAN DFPT permittivity and Born charges with their ground state (8 atoms, 180 k-points, 8×8×8 k-mesh for the density and further k-points of its own for the field's response): 6.2 min on 16 vCPUs (AMD EPYC).", "r²SCAN+rVV10 single point with Berry-phase polarisation, 13 runs (8 atoms, 7×7×7 k-mesh): 16 to 38 s each on 16 vCPUs, summing to 4.9 min.", "Together these used 4.2 vCPU-hours."]}}